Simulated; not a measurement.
{"formula": "Sr2Zn3As2O2", "space_group": "I4/mmm", "property": "electronic permittivity and Born charges", "method": {"name": "HSE06 perturbation theory, with the ions held, on the structure from r²SCAN", "program": "dft", "known_error": "In our tests of HSE06 on 19 crystals without moments, the electronic permittivity was typically 2% from the measured one, and at worst 35% too low."}, "notes": ["Those differ slightly, which adds to the error of any difference between the runs, and can by itself fail a check.", "The indices and the reflectance, at normal incidence, hold well below the gap and above the vibrations, and the polarisability is by Clausius and Mossotti's relation. A single permittivity is a mean over directions, and the single index and the reflectance follow from the mean electronic permittivity. The principal indices are listed lowest first, and the birefringence is their spread.", "Tensors have x along a and y in the plane of a and b, and a Born tensor is that of the atom at its site's listed position, with a row for each direction of the field. An element's sites are numbered in the structure's order.", "The structure's stability wasn't tested in HSE06.", "The remaining notes are on the crystal's structure and ground state.", "The gap of an oxide of Zn, Cd, In or tetravalent Sn in r²SCAN is often half the real one."], "caution": "Some of these results are doubtful; see the notes after them.", "structure": {"cell": {"a": 4.081, "c": 18.977}, "sites": [["Sr", "4e", 0, 0, 0.4153], ["Zn", "2a", 0, 0, 0], ["Zn", "4d", 0, 0.5, 0.25], ["As", "4e", 0, 0, 0.1693], ["O", "4c", 0, 0.5, 0]], "relaxed_in": "r²SCAN", "starting_structure": "a calculated one from the Materials Project"}, "values": {"electronic_permittivity": 7.66, "refractive_index": 2.77, "principal_refractive_indices": [2.606, 2.846, 2.846], "birefringence": 0.239, "reflectance_below_the_gap": 0.22, "electronic_polarisability_Å3_per_formula_unit": 26.0, "electronic_permittivity_tensor": [[8.1, 0, 0], [0, 8.1, 0], [0, 0, 6.79]], "born_charges_e": [{"site": "Sr", "mean": 2.82, "tensor": [[2.57, 0, 0], [0, 2.57, 0], [0, 0, 3.33]]}, {"site": "Zn1", "mean": 2.59, "tensor": [[2.44, 0, 0], [0, 2.44, 0], [0, 0, 2.9]]}, {"site": "Zn2", "mean": 1.57, "tensor": [[2.04, 0, 0], [0, 2.04, 0], [0, 0, 0.62]]}, {"site": "As", "mean": -2.79, "tensor": [[-3.13, 0, 0], [0, -3.13, 0], [0, 0, -2.09]]}, {"site": "O", "mean": -2.9, "tensor": [[-2.42, 0, 0], [0, -2.97, 0], [0, 0, -3.31]]}]}, "ground_state": {"method": "r²SCAN", "program": "dft", "energy_above_hull_meV_per_atom": 0, "magnetic_order": "none"}, "notes_on_the_results": {"notes": ["The field's k-mesh was a little too coarse. So HSE06's response is corrected by two thirds of the change that r²SCAN shows from that mesh to a converged one, since HSE06's electronic permittivity changed by about that share in our tests. Uncorrected, the mean electronic permittivity is 7.52.", "Where the gap without exact exchange is narrow or closed, as it is here, HSE06's electronic permittivity can be far off."]}, "run_times": {"this_property": ["HSE06 single point (9 atoms, 64 k-points): 15 s on 16 vCPUs (AMD EPYC).", "HSE06 DFPT permittivity and Born charges with their ground state (9 atoms, 64 k-points): 21 min on 16 vCPUs (AMD EPYC).", "r²SCAN DFPT permittivity and Born charges with their ground state (9 atoms, 64 k-points): 1.9 min on 4 vCPUs (AMD EPYC).", "r²SCAN DFPT permittivity and Born charges with their ground state (9 atoms, 144 k-points, 576-point k-mesh for the density and further k-points of its own for the field's response): 28 s on 16 vCPUs (AMD EPYC).", "Together these used 5.8 vCPU-hours."]}}